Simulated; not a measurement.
{"formula": "FrSbF6", "space_group": "R-3", "property": "spin–orbit splittings at the band edges", "method": {"name": "r²SCAN with spin–orbit coupling", "program": "dft", "known_error": "In our tests on 11 semiconductors with no atom heavier than tellurium, r²SCAN's split-off energies were typically 5% under the measured ones (in Carrier and Wei, arXiv:cond-mat/0403409), while its gaps are usually too narrow, and its spin splittings have had only one test against measurement (Sakano et al., arXiv:1205.3005)."}, "notes": ["The bands, and so the gap, were made self-consistent with spin–orbit coupling, with no atom moved.", "The crystal has an inversion, which with time reversal keeps every level twofold, so no band's spins are split.", "Coordinates of k are in the reciprocal axes of the conventional cell.", "The remaining notes are on the crystal's structure and ground state.", "Nearly all the compounds of Fr from which the hull is built are copies of like elements' compounds, so a missing competing phase is likelier than usual.", "The gap of a halide in r²SCAN is typically 25 to 35% too narrow, by our tests.", "With spin–orbit coupling a gap in r²SCAN is usually too narrow, so it needn't be nearer the real one than the gap without."], "values": {"r²SCAN_gap_without_the_coupling_eV": 6.29, "r²SCAN_gap_with_the_coupling_eV": 5.98, "valence_top_at": "zone-boundary point k = (0.5, 0, 0.5)", "conduction_bottom_at": "Γ", "valence_spin_splitting_meV": 0, "valence_spin_splitting_coefficient_α_eV_Å": 0, "conduction_spin_splitting_meV": 0, "conduction_spin_splitting_coefficient_α_eV_Å": 0}, "structure": {"cell": {"a": 7.986, "c": 8.267}, "sites": [["Fr", "3a", 0, 0, 0], ["Sb", "3b", 0, 0, 0.5], ["F", "18f", 0.0484, 0.2121, 0.6344]], "relaxed_in": "r²SCAN", "starting_structure": "a guess, made by putting other elements into another crystal's structure, with its cell estimated from like compounds, by learned potentials and a fit to DFT's volumes"}, "ground_state": {"method": "r²SCAN", "program": "dft", "energy_above_hull_meV_per_atom": 0, "magnetic_order": "none"}, "notes_on_the_results": {"notes": ["Without the coupling, the valence edge at the zone-boundary point k = (0.5, 0, 0.5) has three levels within 126 meV. With it, the second pair of levels there lies 243 meV lower than the first, and the third 440 meV lower. The closest fit to one threefold level has a split-off energy of 307 meV. That doesn't count as a value, since the fit misses one of the levels by 89 meV.", "Without the coupling, the conduction edge isn't a threefold level that lies clear of the other bands, so it gets no split-off energy."]}, "run_times": {"this_property": ["r²SCAN+SOC single point with band energies (8 atoms, 81 k-points, with a search for the band edges over many further k-points): 51 s on 16 vCPUs (Intel Xeon)."]}}